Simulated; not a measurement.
{"formula": "Cs2UO4", "space_group": "I4/mmm", "property": "barrier to an ion's migration", "of": {"ion": "O", "charge": -2, "mechanism": "vacancy", "path": "the easiest"}, "method": {"name": "HSE06 in a supercell, on paths from nudged elastic bands in the learned potential PET-OMat", "program": "The DFT code, with UPET 0.3.1 and ASE 3.30 for the paths", "known_error": "In our tests on 21 barriers of charged defects in insulators, nearly all of them vacancies, HSE06 missed the measured one by 0.16 eV on average and was too low in 17, where r²SCAN missed by 0.13 eV."}, "notes": ["The barrier is the least energy, above the lowest form of one isolated vacancy, at which the hops that were found join into an endless path. The energy to make the vacancy, its binding to other defects, and zero-point motion are left out.", "The supercell has 63 atoms and repeats every 12.0 Å, with the crystal's lattice held. The vacancy is made by removing O²⁻, against a uniform background charge, so no polaron goes with it. The lattice is r²SCAN's, and HSE06's own could give another barrier. The potential has no notion of charge, so its own energies may be those of another charge.", "The potential's own figures come from structures that the learned potential PET-OMat relaxed and DFT didn't. The potential was trained on PBE, and has no notion of charge.", "HSE06 samples the supercell's whole zone with one special k-point.", "Within one search, any second potential only recalculates the energies, with no atom moved, and its figures aren't given here.", "An element's sites are numbered in the order in which the structure lists them.", "The search follows a limited number of forms and hops, and can miss a lower path.", "Fixed settings of the search for hops, unless a run says otherwise: BFGS relaxes the defect's forms to 0.015 eV/Å or for 150 steps, whichever comes first. Each hop is first relaxed halfway along, in up to 5 of the roomiest ways past the atoms in between. Only hops that may bear on a barrier, and a few more, get a band, by one of those ways. Another way gets one only if its middle lies below that band's top, so a lower way can be missed. A band starts with 5 to 9 images between its ends, and has springs of 1 eV/Å² and the improved tangent. FIRE moves it to 0.3 eV/Å or for 25 steps, and then, with its top image climbing and looser limits for the others, to 0.04 eV/Å or for 80 steps. A band that passes a resting place is split there. A top image that hasn't settled is then moved on its own, by BFGS. A hop is given up if its ends relax to other places, if over 0.12 eV/Å is left on its top image, or if an atom jumps over 2.2 Å between images. In a larger cell BFGS relaxes each form and saddle to 0.01 eV/Å or for 110 steps, with a saddle kept from moving along its unstable mode, or along its band if none is found. It counts as lost there if its fastest atom's distance to one of its 4 nearest neighbours changes by over 0.3 Å. Any band still running 120 minutes into the search is stopped, and so is any relaxation at 180 minutes.", "Fixed settings of the denser bands in PET-OMat: up to 12 hops that still have no saddle, and may decide the easiest path or the barrier that was asked for, get such bands from two starts, and keep the lower. Those have 7 to 35 images between their ends, whatever number the run has set, and springs of 5 eV/Å². FIRE moves them whole for up to 250 steps, and only then do their top images climb, by BFGS. They are given up 220 minutes into the search, and in this potential the search's other two limits on time are 180 minutes longer than usual.", "Fixed settings of DFT's correction of a hop: it takes up to 10 quasi-Newton steps, which start from the potential's force constants and move no atom over 0.2 Å. They end once the next is predicted to change the energy by under 0.02 eV, or 0.06 after the last that is allowed, and that change is added. A saddle whose first forces reach 0.15 eV/Å (rms) is also tested by a step off it, if any step is left. HSE06 takes its own such steps after the semilocal functional's, from that one's geometry and force constants wherever it has settled the cell.", "The values leave out spin–orbit coupling.", "The remaining notes are on the crystal's structure and ground state.", "Where empty 5f levels set the gap, that in r²SCAN can be far narrower than a hybrid functional's, and we haven't tested it against measurement.", "With spin–orbit coupling a gap in r²SCAN is usually too narrow, so it needn't be nearer the real one than the gap without."], "caution": "Some of these results are doubtful; see the notes after them.", "values": {"barrier_eV": 0.66, "path_crosses_the_crystal": "in the ab plane", "hops_calculated_in_DFT": [{"between": "O2 and O1", "length_Å": 2.92, "direction": "in the bc plane", "saddle_above_the_lowest_form_eV": 0.66}], "energy_above_the_lowest_form_eV": {"O2": 0.0, "O1": 0.25}, "neighbours_of_the_moving_ion": {"at_the_limiting_saddle": "1 U at 1.92 Å and 2 Cs at 2.83 Å", "nearest_other_atom_there": "O at 2.75 Å", "nearest_U_there_had_they_not_moved": "1.79 Å", "nearest_U_when_it_is_on_its_lattice_site": "2 at 2.20 Å"}, "by_the_learned_potential_alone": {"barrier_without_size_correction_eV": null, "energies_along_the_limiting_hop_without_size_correction_eV": [0.0, 0.16, 0.59, 0.86, 0.77, 0.55, 0.43], "limiting_hop_bows_by_Å": 0.4}}, "structure": {"cell": {"a": 4.404, "c": 14.974}, "sites": [["Cs", "4e", 0, 0, 0.3445], ["U", "2a", 0, 0, 0], ["O", "4c", 0, 0.5, 0], ["O", "4e", 0, 0, 0.1284]], "relaxed_in": "r²SCAN", "starting_structure": "a calculated one from the Materials Project"}, "ground_state": {"method": "r²SCAN", "program": "dft", "energy_above_hull_meV_per_atom": 0, "magnetic_order": "none"}, "notes_on_the_results": {"notes": ["As the potential relaxes it in this supercell, without DFT, the vacancy is lowest at O2. It is 0.43 eV higher at O1.", "The barrier isn't corrected for the strain between the defect and its periodic copies, which is often worth 0.1 eV. The potential's correction, from a cell of 252 atoms (18.7 Å), wasn't applied, since the potential misses HSE06's energy for a form or saddle here by over 0.2 eV. With the larger cell's energies, the potential's own barrier would go from 0.86 to 0.63 eV. No elastic band was run there, and its forms and saddles were only relaxed again, so one of them may have turned into another.", "For comparison, r²SCAN by the DFT code puts the limiting saddle 0.76 eV above the same form of the vacancy, in the same supercell, where HSE06 has 0.66.", "On the vacancy as r²SCAN had relaxed it, HSE06 found forces of 0.49 eV/Å (rms), and took 1 step, which moved atoms by up to 0.05 Å. On the saddle as r²SCAN had relaxed it, HSE06 found forces of 0.46 eV/Å (rms), and took 2 steps, which moved atoms by up to 0.10 Å.", "Of 9 candidate hops, the potential has a finished band for 8. With no correction for the cell's size, it has the limiting hop's top at 0.86 eV. The lowest hops that this calculation left to the potential are one from O1 to O1, of 3.11 Å along ⟨110⟩, with its top at 1.36 eV; one from O2 to O2, of 4.40 Å along a, at 2.05 eV; one from O1 to O1, of 4.40 Å along a, at 3.10 eV. Those with no finished band include one from O2 to O2, of 6.23 Å along ⟨110⟩, whose roughly relaxed middle lies at 1.45 eV (though its saddle is probably over 3.51).", "HSE06's barrier was sought only for the easiest path. In the semilocal functional, the easiest path takes 0.76 eV, and joining hops into one network in all three directions takes 4.43 eV, by a calculation that rests partly on structures which only the potential relaxed.", "The potential's own barrier has no value, since the top of a hop that may decide the barrier changes from 0.86 to 0.63 eV between supercells of 63 and 252 atoms. Taken as they stand, its energies give 0.86 eV in this supercell."]}, "run_times": {"this_property": ["HSE06 single point, 9 runs: from 22 s (7 atoms, 75 k-points) to 3.6 min (62 atoms, 1 k-point, charged cell) on 16 vCPUs (AMD EPYC), summing to 26 min.", "The learned potential PET-OMat, relaxations and nudged elastic bands for a vacancy's hops, then single points of the smaller cell in MACE-MPA-0 (62 atoms, at least 8 paths, minima and saddles relaxed again with 251 atoms): 45 min on 16 vCPUs (AMD EPYC).", "The learned potential PET-OMat, finite-difference Hessian to precondition DFT's steps, 3 runs (62 atoms): 39 to 41 s each on 4 vCPUs (AMD EPYC), summing to 2.0 min.", "r²SCAN single point, 10 runs (62 atoms, 1 k-point, charged cell): 22 to 39 s each on 4 vCPUs (AMD EPYC), summing to 5.1 min.", "Together these used 19 vCPU-hours."]}}